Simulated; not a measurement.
{"formula": "Ba2ZnGa4Si3", "space_group": "P-4m2", "property": "relaxed structure and formation energy", "method": {"name": "r²SCAN", "program": "dft", "known_error": "On alloys and other crystals with few anions or none in our tests, it missed measured formation enthalpies by 0.05 eV per atom and volumes by 1.5% on average. Its competing phases and elements may have used any of our builds. Put on one zero, their energies agreed within 0.13 meV per atom in nine of ten, but about one magnetic run in fifty ended in another state."}, "notes": ["A learned potential took the relaxation's first steps, and DFT finished it. No distortion of lower symmetry was looked for, except any that an order of spins or orbitals brings, so the crystal may be unstable against one.", "The hull is built from a list of measured and predicted phases of these elements, in the same method. Most of those were relaxed by a learned potential and then loosely by DFT, which in a few left the potential's cell as it was.", "The states at the Fermi level are averaged over about 0.1 eV.", "A label such as Ga1 counts that element's sites, in the structure's order.", "The formation energy is relative to bcc Ba, hcp Zn, α-Ga and diamond Si.", "Our list of phases has no other structure of this formula, so none was compared."], "values": {"formation_energy_eV_per_atom": -0.333, "energy_above_hull_meV_per_atom": 81, "cohesive_energy_eV_per_atom": 3.42, "band_gap_eV": 0.0, "states_at_fermi_level_per_eV_per_atom": 0.26, "unenhanced_sommerfeld_coefficient_mJ_per_K2_per_mol_of_atoms": 0.6, "density_g_per_cm3": 5.41, "volume_Å3_per_atom": 21.58, "magnetic_order": "none", "dimensions_of_bonding": 3, "is_polar": false, "nearest_neighbours_Å": {"Ga–Si": 2.57, "Zn–Ga": 2.63, "Ba–Zn": 3.39}, "neighbours": {"Ba": "2 Zn at 3.39 Å, 6 Si (2 at 3.39 and 4 at 3.53 Å) and 9 Ga (4 at 3.45, 4 at 3.49 and 1 at 3.74 Å) [1 more Si at 3.79 Å]", "Zn": "4 Ga at 2.63 Å, 4 Si at 3.27 Å and 4 Ba at 3.39 Å", "Ga1 and Ga2": "4 Si at 2.62 Å, 4 Ga at 3.27 Å and 4 Ba at 3.45 Å", "Ga3": "3 Si (1 at 2.57 and 2 at 2.63 Å), 2 Zn at 2.63 Å and 5 Ba (4 at 3.49 and 1 at 3.74 Å)", "Si1": "4 Ga at 2.63 Å, 4 Zn at 3.27 Å and 4 Ba at 3.39 Å", "Si2": "5 Ga (1 at 2.57 and 4 at 2.62 Å) and 4 Ba at 3.53 Å [1 more Ba at 3.79 Å]"}, "lowest_mixture_of_other_formulas": [{"formula": "BaGa4", "space_group": "I4/mmm", "share_of_atoms": 0.5, "formation_energy_eV_per_atom": -0.509, "structure_is_from": "the Materials Project"}, {"formula": "Ba2ZnSi3", "space_group": "Fmmm", "share_of_atoms": 0.2, "formation_energy_eV_per_atom": -0.501, "structure_is_from": "Alexandria"}, {"formula": "BaZn2Si2", "space_group": "I4/mmm", "share_of_atoms": 0.167, "formation_energy_eV_per_atom": -0.352, "structure_is_from": "the Materials Project"}, {"formula": "Si", "share_of_atoms": 0.133}], "energy_above_that_mixture_meV_per_atom": 81}, "structure": {"cell": {"a": 4.624, "c": 10.093}, "sites": [["Ba", "2g", 0, 0.5, 0.2462], ["Zn", "1a", 0, 0, 0], ["Ga", "1c", 0.5, 0.5, 0.5], ["Ga", "1d", 0, 0, 0.5], ["Ga", "2g", 0, 0.5, 0.8756], ["Si", "1b", 0.5, 0.5, 0], ["Si", "2g", 0, 0.5, 0.6212]], "relaxed_in": "r²SCAN", "before_relaxation": {"source": "a calculated one from the Alexandria database", "space_group": "P-4m2", "cell": {"a": 4.671, "c": 10.137}, "sites": [["Ba", "2g", 0, 0.5, 0.2476], ["Zn", "1a", 0, 0, 0], ["Ga", "1c", 0.5, 0.5, 0.5], ["Ga", "1d", 0, 0, 0.5], ["Ga", "2g", 0, 0.5, 0.8743], ["Si", "1b", 0.5, 0.5, 0], ["Si", "2g", 0, 0.5, 0.6198]]}}, "notes_on_the_results": {"notes": ["No moments survive from a start with parallel spins."]}, "run_times": {"relaxation_and_ground_state": ["The learned potential PET-MAD, first guess at the structure, which DFT may not use (10 atoms): 9 s on 4 vCPUs (AMD EPYC).", "r²SCAN single point, 4 runs (10 atoms): from 14 s (144 k-points, light settings) to 36 s (432 k-points) on 4 vCPUs (Intel Xeon), summing to 95 s.", "r²SCAN relaxation (10 atoms, 192 k-points, 5 steps): 22 s on 16 vCPUs (Intel Xeon).", "r²SCAN single point with band energies (10 atoms, 196 k-points, bands at 121 k-points): 23 s on 16 vCPUs (Intel Xeon).", "Together these used 19 vCPU-minutes."]}}